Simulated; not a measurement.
{"formula": "Li3CuV4O12", "space_group": "C2", "property": "refractive index and optical absorption", "method": {"name": "r²SCAN by independent particles, moved to HSE06's gap, without excitons, local fields, phonons or spin–orbit coupling", "program": "dft", "known_error": "In our tests on 54 crystals with direct gaps over 1.2 eV, it missed the refractive index measured below the gap by 3% on average, while Abbe numbers were about a quarter too high, and absorption near the edge was often only half the measured."}, "notes": ["The onsets share the error of HSE06's gap. In our tests on nine compounds of Cu with an early transition metal, HSE06 was usually too wide, by 0.3 eV on average, and in two such oxides of Ag it was within 0.25.", "Coordinates of k are in the reciprocal axes of the conventional cell.", "The remaining notes are on the crystal's structure and ground state.", "r²SCAN binds monovalent Cu in oxides too weakly against divalent Cu and the metal, by about 0.1 eV for each Cu atom in our test against measurement. So it makes Cu₂O unstable against CuO and Cu, though the real one is stable.", "r²SCAN puts Cu's and Ag's filled d levels too high, so such a compound's gap is typically 0.8 to 1.5 eV too narrow, and can close."], "caution": "The crystal's structure or ground state is in some doubt; see the notes after the results.", "values": {"refractive_index_at_long_wavelengths": 2.23, "electronic_permittivity": 4.99, "refractive_index_at_589_nm": 3.15, "refractive_index_at_589_nm_by_polarisation": {"at 26° from c": 2.37, "along b": 3.29, "at 52° from a": 3.68}, "birefringence_at_long_wavelengths": 0.385, "birefringence_at_589_nm": 1.31, "abbe_number": null, "onset_of_direct_absorption_at_1_per_μm_eV": 1.97, "onset_above_band_gap_eV": 0.03, "onset_of_direct_absorption_at_10_per_μm_eV": 2.08, "direct_absorption_at_589_nm_per_μm": 15, "efficiency_of_an_ideal_solar_cell_0.5_μm_thick_by_direct_absorption_percent": 22.9}, "structure": {"cell": {"a": 10.424, "b": 9.877, "c": 5.587, "beta": 116.1}, "sites": [["Li", "2a", 0, 0.0361, 0], ["Li", "2a", 0, 0.3885, 0], ["Li", "2b", 0, 1, 0.5], ["Cu", "2b", 0, 0.3393, 0.5], ["V", "4c", 0.1948, 0.7832, 0.9905], ["V", "4c", 0.1964, 0.6035, 0.491], ["O", "4c", 0.121, 0.4546, 0.3671], ["O", "4c", 0.1184, 0.9299, 0.8656], ["O", "4c", 0.1265, 0.2988, 0.8673], ["O", "4c", 0.1272, 0.0919, 0.3744], ["O", "4c", 0.1424, 0.7278, 0.2358], ["O", "4c", 0.1441, 0.6577, 0.7382]], "relaxed_in": "r²SCAN", "starting_structure": "a calculated one from the Alexandria database"}, "ground_state": {"method": "r²SCAN", "program": "dft", "energy_above_hull_meV_per_atom": 5, "magnetic_order": "none"}, "notes_on_the_results": {"notes": ["Every transition is moved up by 0.88 eV, which makes the least direct gap 1.97 eV, as in HSE06. The band gap in HSE06 is 1.94 eV, and without phonons nothing is absorbed between the two.", "The transition across r²SCAN's least direct gap, at a point near k = (0.85, 0, −0.19), is weak: its Kane energy 2|p|²/m is 0.10 eV, as a mean over polarisations. No transition at that point up to 3.0 eV higher has a mean Kane energy of 1 eV.", "Some polarisation reaches 1 per μm at 1.97 eV, and at 2.08 eV all of them do, a spread of 0.11 eV. The first polarisation lies at 51° from a and the last at 28° from c, 88° apart.", "Up to 9 eV, the mean ε₂, smoothed by 0.1 eV, has peaks of 3.8 at 2.2 eV, 5.2 at 5.5 eV and 4.9 at 8.5 eV.", "Light of 589 nm lies above the direct gap, so the index there is the real part of a complex one, which we haven't tested and which can change fast with the wavelength. The mean index doesn't rise from 656 nm to 486, where it is 2.67 and 2.33, so it has no Abbe number.", "Sunlight (AM1.5G) offers 15.9 mA/cm² above the band gap of 1.94 eV, of which a film 500 nm thick on a mirror, with no reflection at its front, absorbs 15.2. With only the radiative loss of a perfect absorber with that gap, a film's efficiency would be 22.9%.", "The remaining notes are on the crystal's structure and ground state.", "The crystal's relaxation moved far from the starting structure."]}, "run_times": {"this_property": ["HSE06 single point with band energies (20 atoms, 75 k-points, bands at 7 k-points): 99 s on 16 vCPUs (Intel Xeon).", "r²SCAN single point with independent-particle optics (20 atoms, 75 k-points, 154 bands, k·p interpolation between the k-points): 2.2 min on 4 vCPUs (Intel Xeon).", "r²SCAN single point with independent-particle optics (20 atoms, 75 k-points, 1 k-point for the optics, 46 empty bands): 75 s on 4 vCPUs (Intel Xeon).", "Together these used 40 vCPU-minutes."]}}